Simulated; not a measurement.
{"formula": "Mn", "space_group": "Cmcm", "property": "optical response and colour of a metal", "method": {"name": "r²SCAN", "program": "dft", "known_error": "In our tests on 21 metals, its reflectance near 633 nm missed the measured one by 4 percentage points in the median, but by 19 to 28 in copper, TiN and AuAl₂, and in an earlier test by 38 in VN."}, "notes": ["The spectrum is that of independent particles, without local fields or spin–orbit coupling. The free electrons' damping isn't calculated, but taken as 0.1 eV. The transitions between bands are smeared by 0.1 eV, and their lifetimes, which would smooth peaks and dips, are left out.", "A reflectance is a flat surface's at normal incidence, and the colour is that of its mirror reflection in daylight. They and ε are means over polarisations. The film is free-standing and has that mean ε, and the sunlight is AM1.5G. The sphere is far smaller than the wavelength, and a value for a range is a mean over photon energy. The dip is the lowest clear local minimum from 390 to 750 nm, and its place is only rough.", "These are the figures of the magnetic order that is given, and can change much with that order. The plasma energy and colour can be far off if the moments are false.", "The lowest plasmon is taken as the first energy at which ε₁ rises through zero with an ε₂ under 2, or under 5 if that zero is sharp. The strongest peak of energy loss can lie far higher. Over 8 eV ε₁ often grazes zero, so the plasmon can be many eV wide, and another zero could have counted. Its energy hasn't been tested against measurement.", "The remaining notes are on the crystal's structure and ground state.", "r²SCAN can give a metal moments that are too large, or that the real one lacks, and can choose the wrong order.", "r²SCAN's large moments on Mn made several metals' volumes over 5% too large in our tests."], "values": {"unscreened_plasma_energy_of_free_electrons_eV": 4.44, "least_unscreened_plasma_energy_over_polarisations_eV": 3.47, "polarisation_of_plasmon_and_onset": "along a", "lowest_plasmon_eV": 14.54, "interband_onset_eV": null, "reflectance_percent": {"450 nm": 42, "550 nm": 45, "633 nm": 40, "650 nm": 40}, "permittivity_at_633_nm": {"ε1": 3.2, "ε2": 11}, "dip_in_reflectance": {"wavelength_nm": 650, "reflectance_percent": 40}, "interband_ε2": {"0.5 eV": 29, "0.75 eV": 42, "1 eV": 27, "1.25 eV": 16, "1.5 eV": 12, "2 eV": 11, "3 eV": 10, "5 eV": 10}, "colour_CIELAB": {"L*": 72, "a*": -4, "b*": 2, "C*": 5}, "sunlight_absorbed_by_an_opaque_piece_percent": 46, "daylight_through_a_10_nm_film_percent": 32, "width_of_hyperbolic_range_eV": 0.0, "absorption_of_a_small_sphere_in_water_um2_per_um3": {"400 to 700 nm": 18, "700 to 1350 nm": 8.9}, "mean_interband_ε2_from_800_to_2500_nm": 25}, "structure": {"cell": {"a": 2.822, "b": 4.683, "c": 4.443}, "sites": [["Mn", "4c", 0, 0.1907, 0.25]], "relaxed_in": "r²SCAN", "starting_structure": "a calculated one from the Alexandria database"}, "ground_state": {"method": "r²SCAN", "program": "dft", "energy_above_hull_meV_per_atom": 0, "magnetic_order": "antiferromagnetic"}, "notes_on_the_results": {"notes": ["The free electrons' plasma energy is 4.44 eV (5.8 along a, 3.5 along b and 3.7 along c). The plasmon is given for light polarised along a, where the crystal conducts best. That polarisation's ε₁ first rises through zero at 1.74 eV, but with an ε₂ of 7.7 that is too damped to count as a plasmon. The lowest zero that is sharp, or has little loss, is the plasmon at 14.54 eV. By axis, the lowest plasmons are: none under 8 eV (a zero at 1.74 eV is too damped) along a, 6.57 eV (a zero at 0.59 eV is too damped) along b and 6.62 eV (a zero at 0.57 eV is too damped) along c.", "Up to 8 eV, the mean ε₂ of the transitions between bands has local peaks of 43 at 0.8 eV, 14 at 2.3 eV, 15 at 4.4 eV and 6.5 at 7.1 eV. For light polarised along a, the ε₂ of the transitions between bands is already over 1 at 0.3 eV, the lowest energy that is looked at, so no onset is given. A clear window, in which it stays under 1 just above the plasmon, is looked for only where the plasmon lies under 5 eV.", "At 633 nm, by axis, ε is 4.7 + 8.5i along a, 5.2 + 12i along b and −0.36 + 13i along c. Depending on the polarisation, it reflects 33% along a, 40% along b and 48% along c, a contrast of 15 points.", "Between 0.5 and 5 eV, a small sphere of it in water absorbs with its most prominent peak at 1.67 eV, where its cross-section for each volume is 15 μm² per μm³ and ε is −1.7 + 7.6i for the polarisation that absorbs most. By 5 eV that cross-section has risen further, to 51. The sphere's plasmon needs ε₁ near −3.5 and a small ε₂.", "From 6.57 eV to 7.04 eV, ε₁ is negative for one polarisation and positive for another, and that is the widest of several such stretches. But to count as hyperbolic it has to be larger in size than ε₂ in both, and no such range is 0.05 eV wide. Within that stretch it comes nearest at 6.72 eV, where ε is −0.89 + 2.8i along a, 1.4 + 4.5i along b and 0.91 + 4.2i along c.", "The remaining notes are on the crystal's structure and ground state.", "The crystal's relaxation began in space group P6_3/mmc with 2 atoms in the primitive cell, and didn't keep that symmetry."]}, "run_times": {"this_property": ["r²SCAN single point with independent-particle optics (4 atoms, 3,520 k-points, 39 empty bands, spin-polarised): 7.2 min on 16 vCPUs (AMD EPYC)."]}}